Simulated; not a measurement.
{"formula": "La2PtO4", "space_group": "Cmce", "property": "electronic permittivity and Born charges", "method": {"name": "HSE06 perturbation theory, with the ions held, on the structure from r²SCAN", "program": "dft", "known_error": "In our tests of HSE06 on 19 crystals without moments, the electronic permittivity was typically 2% from the measured one, and at worst 35% too low."}, "notes": ["The indices and the reflectance, at normal incidence, hold well below the gap and above the vibrations, and the polarisability is by Clausius and Mossotti's relation. A single permittivity is a mean over directions, and the single index and the reflectance follow from the mean electronic permittivity. The principal indices are listed lowest first, and the birefringence is their spread.", "Tensors have x along a and y in the plane of a and b, and a Born tensor is that of the atom at its site's listed position, with a row for each direction of the field. An element's sites are numbered in the structure's order.", "The structure's stability wasn't tested in HSE06.", "The values leave out spin–orbit coupling.", "The remaining notes are on the crystal's structure and ground state.", "With spin–orbit coupling a gap in r²SCAN is usually too narrow, so it needn't be nearer the real one than the gap without."], "caution": "Some of these results are doubtful; see the notes after them.", "values": {"electronic_permittivity": 5.31, "refractive_index": 2.3, "principal_refractive_indices": [2.083, 2.407, 2.408], "birefringence": 0.325, "reflectance_below_the_gap": 0.156, "electronic_polarisability_Å3_per_formula_unit": 15.0, "electronic_permittivity_tensor": [[4.34, 0, 0], [0, 5.79, 0], [0, 0, 5.8]], "born_charges_e": [{"site": "La", "mean": 4.21, "tensor": [[4.38, 0, 0], [0, 4.12, -0.15], [0, -0.08, 4.14]]}, {"site": "Pt", "mean": 1.47, "tensor": [[-0.73, 0, 0], [0, 2.58, -0.79], [0, 0.79, 2.58]]}, {"site": "O1", "mean": -2.73, "tensor": [[-2.54, 0, 0.11], [0, -2.82, 0], [0.13, 0, -2.84]]}, {"site": "O2", "mean": -2.22, "tensor": [[-1.47, 0, 0], [0, -2.59, 1.31], [0, 1.31, -2.59]]}]}, "structure": {"cell": {"a": 13.118, "b": 5.709, "c": 5.706}, "sites": [["La", "8d", 0.3454, 0, 0], ["Pt", "4a", 0, 0, 0], ["O", "8e", 0.25, 0.2427, 0.25], ["O", "8f", 0, 0.1941, 0.6941]], "relaxed_in": "r²SCAN", "starting_structure": "a calculated one from the Alexandria database"}, "ground_state": {"method": "r²SCAN", "program": "dft", "energy_above_hull_meV_per_atom": 36, "magnetic_order": "none"}, "notes_on_the_results": {"notes": ["Where the gap without exact exchange is narrow or closed, as it is here, HSE06's electronic permittivity can be far off.", "The remaining notes are on the crystal's structure and ground state.", "Learned potentials relaxed some other structures of this formula and put them higher, and DFT didn't calculate them, so one may still be lower.", "In our tests on compounds of Rh, Ir, Pd, Pt or Au with oxygen or a halogen, so narrow a gap in r²SCAN was typically 45 to 65% narrower than HSE06's, which may itself be too wide."]}, "run_times": {"this_property": ["HSE06 single point (14 atoms, 36 k-points): 9 s on 16 vCPUs (AMD EPYC).", "HSE06 DFPT permittivity and Born charges with their ground state (14 atoms, 36 k-points, further k-points of its own for the field's response): 3.9 min on 16 vCPUs (Intel Xeon).", "Together these used 65 vCPU-minutes."]}}